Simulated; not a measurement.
{"formula": "CdPtGeO5", "space_group": "C2/c", "property": "point defect", "of": {"defect": "Sb on Ge's site"}, "method": {"name": "HSE06 supercell at one k-point, with the atoms held where r²SCAN left them after a search in PBEsol, and corrected for its size", "program": "VASP 6.6.1, with our DFT code for the band gap and the permittivities, and pydefect 0.10.1 for the correction"}, "notes": ["Charges from +1 to −1 were calculated, in a supercell of 80 atoms whose images lie 10.1 Å apart. There, at one mean-value k-point, away from Γ, VASP relaxed twelve defect structures with PBEsol, and then, with r²SCAN, the best at each charge that the defect held. A relaxation stops, often at its first step in the second functional, once it is predicted to gain under 4 meV more in the first or 8 meV in the second, and that gain is counted. One that runs out of steps may have up to 50 meV left. The size correction (after Kumagai and Oba) uses a static permittivity of 9.5 to 16.1 by axis.", "Only the nearest neighbours are listed, so longer bonds may be left out.", "The remaining notes are on the crystal's structure and ground state.", "The gap of an oxide of Zn, Cd, In or tetravalent Sn in r²SCAN is often half the real one."], "caution": "Some of these results are doubtful; see the notes after them.", "structure": {"cell": {"a": 6.69, "b": 8.858, "c": 7.206, "beta": 114.86}, "sites": [["Cd", "4e", 0, 0.3355, 0.25], ["Pt", "4a", 0, 0, 0], ["Ge", "4e", 0, 0.6848, 0.25], ["O", "4e", 0, 0.0933, 0.25], ["O", "8f", 0.1149, 0.2054, 0.6159], ["O", "8f", 0.1835, 0.4458, 0.9252]], "relaxed_in": "r²SCAN", "starting_structure": "a calculated one from the Alexandria database"}, "values": {"host_band_gap_eV": 2.36, "stable_charges": null, "transition_levels": [{"charges": "+1/-1", "above_valence_band_eV": null, "below_conduction_band_eV": null}]}, "ground_state": {"method": "r²SCAN", "program": "our DFT code", "energy_above_hull_meV_per_atom": 38, "magnetic_order": "none"}, "notes_on_the_results": {"notes": ["VASP then ran HSE06 on two of the defect's structures and on the perfect cell, with the atoms held. Those are the states that were stable in r²SCAN or might become so, and the hybrid hasn't tested any other charge. The valence-band top is the perfect cell's highest level, moved by r²SCAN's step from its k-point to the true top, and the gap of 2.4 eV is HSE06's by our DFT code. These values leave out spin–orbit coupling, which widens the ground state's gap by 0.07 eV.", "The study in r²SCAN has these doubts. At a charge of −1, but for the move of the conduction-band bottom to HSE06's, electrons are bound hardly more deeply than in the perfect crystal, if at all, and may lie on the host. So that charge isn't counted. Whether a charge more negative than +1 is stable isn't known, since that turns on an energy that this method can't give. The hybrid ran only on its structures, so a level beside a charge of −1 isn't settled here either.", "As the Fermi level rises through the gap, the defect's charge seems to go from +1 to −1. (+1/−1) isn't settled: at a charge of 0, not every starting structure settled in the search for a distortion that traps its electron. Whatever that state's energy, the charges +1 and −1 cross 1.71 eV above the valence-band top and 0.66 eV below the conduction-band bottom, so the donor level is at least that deep. The charge of −1 may not be stable at all, since the state at a charge of 0 may lie lower.", "Counting from the valence-band top, the study from r²SCAN's energies, in the same gap, has (+1/−1) unsettled at 1.62 eV. Not all of that study's levels are settled.", "At a charge of +1, it has 5 O at 1.90 to 2.25 Å, where Ge had 4 O at 1.77 Å, and lies 0.3 Å off the site, and 2 O atoms have moved 0.7 to 0.8 Å off their sites. At a charge of −1, it has 4 O at 2.01 to 2.07 Å, where Ge had 4 O at 1.77 Å, and lies 0.5 Å off the site.", "Not every starting structure settled in the search for a distortion that traps an electron at a charge of +1, so a lower state at a charge of 0 may have been missed."], "on_the_method": {"known_error": "Twenty donors' levels were 0.13 eV from measured ones on average, but the eight deeper than 0.1 eV were 0.3 off and the worst 1.2."}}, "run_times": {"this_property": ["Our DFT code, r²SCAN single point (16 atoms, 48 k-points): 11 s on 4 vCPUs (Intel Xeon).", "Our DFT code, HSE06 single point with band energies (16 atoms, 84 k-points, bands at 4 k-points): 83 s on 16 vCPUs (AMD EPYC).", "Our DFT code, r²SCAN single point with band energies (16 atoms, 120 k-points, bands at 4 k-points): 18 s on 4 vCPUs (Intel Xeon).", "Our DFT code, r²SCAN DFPT Γ-point phonons, permittivity and Born charges with their ground state (16 atoms, 144 k-points, further k-points of its own for the field's response): 2.0 min on 16 vCPUs (AMD EPYC).", "pydefect, finite-size charge corrections, 20 runs: 2 to 3 s each on 4 vCPUs, summing to 45 s.", "Its runs, timed or not, include those on the perfect crystal, and the semilocal search for the defect's structures."]}}